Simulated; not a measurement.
{"formula": "Ru2HfSi", "space_group": "Fm-3m", "property": "point defect", "of": {"defect": "Ge on Si's site"}, "method": {"name": "HSE06 supercell at one k-point, with the atoms held where r²SCAN left them after a search in PBEsol, and corrected for its size", "program": "VASP 6.6.1, with our DFT code for the band gap and the permittivities, and pydefect 0.10.1 for the correction"}, "notes": ["An electron that might trap itself beside it wasn't sought. Only the nearest neighbours are listed, so longer bonds may be left out.", "The remaining notes are on the crystal's structure and ground state.", "In an intermetallic compound, boride, carbide or silicide of a transition metal, the gap in r²SCAN can be too wide as well as too narrow."], "caution": "Some of these results are doubtful; see the notes after them.", "structure": {"cell": {"a": 6.146}, "sites": [["Ru", "8c", 0.25, 0.25, 0.25], ["Hf", "4a", 0, 0, 0], ["Si", "4b", 0.5, 0.5, 0.5]], "relaxed_in": "r²SCAN", "starting_structure": "a calculated one from the Open Quantum Materials Database"}, "values": {"host_band_gap_eV": 0.84, "stable_charges": [0], "transition_levels": []}, "ground_state": {"method": "r²SCAN", "program": "our DFT code", "energy_above_hull_meV_per_atom": 0, "magnetic_order": "none"}, "notes_on_the_results": {"notes": ["Charges from +2 to −2 were calculated, in a supercell of 52 atoms whose images lie 9.7 Å apart. There, at one mean-value k-point, away from Γ, VASP relaxed 15 defect structures with PBEsol, and then, with r²SCAN, the best at each charge that the defect held. A relaxation stops, often at its first step in the second functional, once it is predicted to gain under 4 meV more in the first or 8 meV in the second, and that gain is counted. One that runs out of steps may have up to 50 meV left. The size correction (after Kumagai and Oba) uses a static permittivity of 54. Across a direct gap of only 0.43 eV that permittivity may be too large, and so the correction too small.", "VASP then ran HSE06 on one of the defect's structures and on the perfect cell, with the atoms held. Those are the states that were stable in r²SCAN or might become so, and the hybrid hasn't tested any other charge. The valence-band top is the perfect cell's highest level, moved by r²SCAN's step from its k-point to the true top, and the gap of 0.8 eV is HSE06's by our DFT code. These values leave out spin–orbit coupling, which narrows the ground state's gap by 0.04 eV.", "The defect is neutral at every Fermi level, with no level found in the gap. No positive state was found to be stable in the gap. No negative state was found to be stable in the gap.", "Counting from the valence-band top, the study from r²SCAN's energies, in the same gap, has no level in the gap.", "At a charge of 0, it has 8 Ru at 2.68 Å and 6 Hf at 3.07 Å, where Si had 8 Ru at 2.66 Å and 6 Hf at 3.07 Å."], "on_the_method": {"known_error": "This sort of defect wasn't checked systematically, but donors' levels deeper than 0.1 eV were 0.3 eV from measured ones on average, and anion vacancies' 0.5 eV."}}, "run_times": {"this_property": ["Our DFT code, r²SCAN single point (4 atoms, 6×6×6 k-mesh): 5 s on 4 vCPUs (Intel Xeon).", "Our DFT code, HSE06 single point (4 atoms, 6×6×6 k-mesh): 8 s on 16 vCPUs (Intel Xeon).", "Our DFT code, r²SCAN single point with band energies (4 atoms, 7×7×7 k-mesh, bands at 4 k-points): 5 s on 4 vCPUs (Intel Xeon).", "Our DFT code, r²SCAN DFPT Γ-point phonons, permittivity and Born charges with their ground state (4 atoms, 9×9×9 k-mesh, 14×14×14 k-mesh for the density and further k-points of its own for the field's response): 35 s on 4 vCPUs (AMD EPYC).", "pydefect, finite-size charge corrections, 12 runs: 2 to 3 s each on 4 vCPUs (AMD EPYC), summing to 29 s.", "Its runs, timed or not, include those on the perfect crystal, and the semilocal search for the defect's structures."]}}